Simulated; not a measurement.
{"formula": "CdCN2", "space_group": "R-3m", "property": "electric field gradients and quadrupole couplings", "method": {"name": "r²SCAN", "program": "dft", "known_error": "In our tests on 74 crystals, 83 quadrupole couplings of various elements lay typically 10% from the measured ones, and within 25% four times in five, though small ones can be far off."}, "notes": ["The gradients are for atoms at rest. Vzz is the tensor's principal value of largest size. A coupling is the size of eQVzz/h, for the isotope's tabulated quadrupole moment Q (Stone, IAEA, INDC(NDS)-0833, 2021).", "The remaining notes are on the crystal's structure and ground state.", "The gap in r²SCAN is typically 20 to 30% too narrow, by our tests."], "structure": {"cell": {"a": 3.547, "c": 14.548}, "sites": [["Cd", "3a", 0, 0, 0], ["C", "3b", 0, 0, 0.5], ["N", "6c", 0, 0, 0.4156]], "relaxed_in": "r²SCAN", "starting_structure": "a measured one from the Crystallography Open Database"}, "values": {"sites": {"Cd": {"Vzz_1e21_V_per_m2": 4.16, "asymmetry": 0.0}, "C": {"Vzz_1e21_V_per_m2": -4.15, "asymmetry": 0.0}, "N": {"Vzz_1e21_V_per_m2": 1.31, "asymmetry": 0.0, "Vzz_axis": "along c (towards a neighbouring C)", "isotope": "14N", "quadrupole_coupling_size_MHz": 0.649, "highest_NQR_line_MHz": 0.487}}}, "ground_state": {"method": "r²SCAN", "program": "dft", "energy_above_hull_meV_per_atom": 0, "magnetic_order": "none"}, "notes_on_the_results": {"notes": ["By Löwdin's projections, N's p orbital along the axis of Vzz holds 1.39 electrons, and the two across it 1.46 each on average. These counts move charge from anions to cations, so they compare only between sites with like neighbours, and to about 0.03 electron. So small an imbalance says little about the gradient."]}, "run_times": {"this_property": ["r²SCAN single point with electric field gradients (4 atoms, 864 k-points): 3 s on 4 vCPUs (AMD EPYC).", "r²SCAN single point (4 atoms, 864 k-points): 6 s on 4 vCPUs (Intel Xeon).", "Together these used 36 vCPU-seconds."]}}